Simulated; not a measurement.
{"formula": "Ag3TaSe3S", "space_group": "R3m", "property": "electronic permittivity and Born charges", "method": {"name": "HSE06 perturbation theory, with the ions held, on the structure from r²SCAN+rVV10", "program": "dft", "known_error": "In our tests of HSE06 on 19 crystals without moments, the electronic permittivity was typically 2% from the measured one, and at worst 35% too low."}, "notes": ["The indices and the reflectance, at normal incidence, hold well below the gap and above the vibrations, and the polarisability is by Clausius and Mossotti's relation. A single permittivity is a mean over directions, and the single index and the reflectance follow from the mean electronic permittivity. The principal indices are listed lowest first, and the birefringence is their spread.", "Tensors have x along a and y in the plane of a and b, and a Born tensor is that of the atom at its site's listed position, with a row for each direction of the field.", "The structure's stability wasn't tested in HSE06.", "The values leave out spin–orbit coupling.", "The remaining notes are on the crystal's structure and ground state.", "r²SCAN+rVV10 puts Cu's and Ag's filled d levels too high, so such a compound's gap is typically 0.6 to 1.1 eV too narrow, and can close."], "structure": {"cell": {"a": 8.52, "c": 10.894}, "sites": [["Ag", "9b", 0.1667, 0.8333, 0], ["Ta", "3a", 0, 0, 0.1669], ["Se", "9b", 0.1588, 0.8412, 0.2408], ["S", "3a", 0, 0, 0.9541]], "relaxed_in": "r²SCAN+rVV10", "starting_structure": "a guess, made by putting other elements into another crystal's structure, and relaxing or resizing it with learned potentials"}, "values": {"electronic_permittivity": 4.75, "refractive_index": 2.18, "principal_refractive_indices": [2.174, 2.174, 2.194], "birefringence": 0.02, "reflectance_below_the_gap": 0.138, "electronic_polarisability_Å3_per_formula_unit": 30.3, "electronic_permittivity_tensor": [[4.72, 0, 0], [0, 4.72, 0], [0, 0, 4.81]], "born_charges_e": [{"site": "Ag", "mean": 0.47, "tensor": [[0.43, 0.02, -0.06], [0.02, 0.45, 0.04], [-0.03, 0.02, 0.51]]}, {"site": "Ta", "mean": 2.03, "tensor": [[1.96, 0, 0], [0, 1.96, 0], [0, 0, 2.16]]}, {"site": "Se", "mean": -0.83, "tensor": [[-1.25, 0.51, -0.3], [0.51, -0.66, 0.17], [-0.32, 0.19, -0.59]]}, {"site": "S", "mean": -0.93, "tensor": [[-0.43, 0, 0], [0, -0.43, 0], [0, 0, -1.93]]}]}, "ground_state": {"method": "r²SCAN+rVV10", "program": "dft", "energy_above_hull_meV_per_atom": 37, "magnetic_order": "none"}, "run_times": {"this_property": ["HSE06 single point (8 atoms, 3×3×3 k-mesh): 19 s on 16 vCPUs (AMD EPYC).", "HSE06 DFPT permittivity and Born charges with their ground state (8 atoms, 3×3×3 k-mesh, further k-points of its own for the field's response): 66 s on 16 vCPUs (AMD EPYC).", "Together these used 23 vCPU-minutes."]}}